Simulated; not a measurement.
{"formula": "MgWO4", "space_group": "P2/c", "property": "the electronic and static permittivities, Born charges and optical vibrations at Γ", "method": {"name": "the dielectric response, starting from the crystal as relaxed in PBE+D3", "program": "our DFT code", "run_in": "PBE+D3", "as_run": ["Our DFT code calculated the response to a field and the vibrations at Γ by perturbation theory in PBE+D3, for the relaxed crystal."], "by_quantity": ["birefringence: PBE+D3, of the electrons alone, at long wavelengths; in size", "refractive index: PBE+D3, of the electrons alone, at long wavelengths"], "in_general": "Perturbation theory gives the electronic permittivity and, except in most magnets, the Born charges. Where it can't take the ground state's functional, another stands in. Harmonic vibrations give the ions' part. Against measurements, r²SCAN's electronic permittivity was typically 5% off (HSE06's 2%), at worst 31% high or 66% low, and the top frequency 3%. Across 120 crystals, r²SCAN's static permittivity was typically 4% off below 20, and 21% above. Our DFT code gives the electrons' response and force constants. A repeat uses VASP. Our own scripts take slopes where runs give only forces or Berry phases, impose symmetry and sum rules, find the modes, and apply Gonze and Lee's formulas."}, "notes": ["Our DFT code calculated the response to a field and the vibrations at Γ by perturbation theory in PBE+D3, for the relaxed crystal."], "structure": {"cell": {"a": 4.698, "b": 5.71, "c": 4.943, "beta": 90.52}, "sites": [["Mg", "2e", 0, 0.1718, 0.25], ["W", "2f", 0.5, 0.6821, 0.25], ["O", "4g", 0.2427, 0.1225, 0.5994], ["O", "4g", 0.2831, 0.3928, 0.0636]], "relaxed_in": "PBE+D3", "starting_structure": "a measured one from the Crystallography Open Database"}, "values": {"electronic_permittivity": 4.37, "static_permittivity": 14.0, "refractive_index": 2.09, "birefringence": 0.229, "lowest_optical_vibration_at_Γ_in_cm⁻¹": 95, "highest_vibration_at_Γ_without_the_longitudinal_shift_in_cm⁻¹": 897, "highest_vibration_at_Γ_with_the_longitudinal_shift_in_cm⁻¹": 897}, "notes_on_the_results": {"notes": ["Electronic permittivity ε∞, with the ions held: 4.23 along b, and from 3.95 to 4.91 in the plane of a and c, with a mean of 4.37. Well below the gap and above the vibrations, the mean gives a refractive index of 2.090, and the birefringence is 0.229.", "Born charges in e, as means over directions: Mg +2.67 (principal values +2.36, +2.52 and +3.14), W +5.64 (principal values +4.28, +5.44 and +7.20), O1 −1.98 (principal values −3.67, −1.27 and −1.00), O2 −2.17 (principal values −3.68, −1.89 and −0.95).", "Static permittivity, with the ions free and the cell held: 11.5 along b, and from 11.5 to 19.1 in the plane of a and c, with a mean of 14.0. Of the 9.66 that the ions add to the mean, 2.24 comes from the vibration at 237 cm⁻¹ (kinetic energy 77% O and 19% W), 1.18 from that at 294 cm⁻¹ (71% Mg and 20% O) and 1.05 from that at 555 cm⁻¹ (89% O and 11% W). The lowest vibration that adds 0.1 or more is at 187 cm⁻¹ (72% O and 23% Mg), and adds 0.54. The polar vibrations' mean frequency, weighted by what each adds and taken over inverse squares, is 292 cm⁻¹.", "Optical vibrations at Γ, without the longitudinal shift, run from 95 to 897 cm⁻¹, and number 33. The lowest one's kinetic energy is 90% W, and the highest one's 96% O. With the field that a long polar wave brings, the highest frequency in any direction is 897 cm⁻¹."]}, "run_times": {"this_calculation": ["Our DFT code, PBE+D3 DFPT Γ-point phonons, permittivity and Born charges with their ground state (12 atoms, 72 k-points, 288-point k-mesh for the field's response in a reduced basis): 61 s on 16 vCPUs (Intel Xeon)."]}}